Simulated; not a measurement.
{"formula": "Y2Ru2Sn", "space_group": "C2/c", "property": "optical response and colour of a metal", "method": {"name": "r²SCAN", "program": "dft", "known_error": "In our tests on 21 metals, its reflectance near 633 nm missed the measured one by 4 percentage points in the median, but by 19 to 28 in copper, TiN and AuAl₂, and in an earlier test by 38 in VN."}, "notes": ["The spectrum is that of independent particles, without local fields or spin–orbit coupling. The free electrons' damping isn't calculated, but taken as 0.1 eV. The transitions between bands are smeared by 0.1 eV, and their lifetimes, which would smooth peaks and dips, are left out.", "A reflectance is a flat surface's at normal incidence, and the colour is that of its mirror reflection in daylight. They and ε are means over polarisations. The film is free-standing and has that mean ε, and the sunlight is AM1.5G. The sphere is far smaller than the wavelength, and a value for a range is a mean over photon energy.", "The lowest plasmon is taken as the first energy at which ε₁ rises through zero with an ε₂ under 2, or under 5 if that zero is sharp. The strongest peak of energy loss can lie far higher. Over 8 eV ε₁ often grazes zero, so the plasmon can be many eV wide, and another zero could have counted. Its energy hasn't been tested against measurement."], "structure": {"cell": {"a": 10.053, "b": 5.524, "c": 8.068, "beta": 105.68}, "sites": [["Y", "8f", 0.145, 0.157, 0.1458], ["Ru", "8f", 0.1451, 0.3424, 0.5103], ["Sn", "4e", 0, 0.6378, 0.25]], "relaxed_in": "r²SCAN", "starting_structure": "a calculated one from the Alexandria database"}, "values": {"unscreened_plasma_energy_of_free_electrons_eV": 2.09, "least_unscreened_plasma_energy_over_polarisations_eV": 1.75, "polarisation_of_plasmon_and_onset": "in the direction in which the crystal conducts best", "lowest_plasmon_eV": 13.72, "interband_onset_eV": null, "reflectance_percent": {"450 nm": 54, "550 nm": 54, "633 nm": 57, "650 nm": 57}, "permittivity_at_633_nm": {"ε1": 2.2, "ε2": 27}, "interband_ε2": {"0.5 eV": 39, "0.75 eV": 39, "1 eV": 34, "1.25 eV": 29, "1.5 eV": 28, "2 eV": 25, "3 eV": 16, "5 eV": 8.9}, "colour_CIELAB": {"L*": 79, "a*": 2, "b*": 0, "C*": 2}, "sunlight_absorbed_by_an_opaque_piece_percent": 44, "daylight_through_a_10_nm_film_percent": 20, "width_of_hyperbolic_range_eV": 0.0, "absorption_of_a_small_sphere_in_water_um2_per_um3": {"400 to 700 nm": 13, "700 to 1350 nm": 4.0}, "mean_interband_ε2_from_800_to_2500_nm": 34}, "ground_state": {"method": "r²SCAN", "program": "dft", "energy_above_hull_meV_per_atom": 20, "magnetic_order": "none"}, "notes_on_the_results": {"notes": ["The free electrons' plasma energy is 2.09 eV (2.3 at 28° from c, 2.2 along b and 1.8 at 44° from a). The plasmon is given for light polarised in the direction in which the crystal conducts best. That polarisation's ε₁ first rises through zero at 0.30 eV, but with an ε₂ of 77 that is too damped to count as a plasmon. The lowest zero that is sharp, or has little loss, is the plasmon at 13.72 eV.", "For light polarised in the direction in which the crystal conducts best, the ε₂ of the transitions between bands is already over 1 at 0.3 eV, the lowest energy that is looked at, so no onset is given. A clear window, in which it stays under 1 just above the plasmon, is looked for only where the plasmon lies under 5 eV.", "At 633 nm, by axis, ε is −1.8 + 26i at 7° from a, 3.2 + 25i along b and 5.1 + 28i nearly perpendicular to the ab plane. Depending on the polarisation, the reflectance runs from 56 to 59%, a contrast of 3 points.", "The absorption of a small sphere of it in water has no strong, clear peak between 0.5 and 5 eV, but rises to 57 μm² per μm³ by 5 eV. The sphere's plasmon needs ε₁ near −3.5 and a small ε₂.", "From 1.88 eV to 2.78 eV, ε₁ is negative for one polarisation and positive for another, and that is the widest of several such stretches. But to count as hyperbolic it has to be larger in size than ε₂ in both, and no such range is 0.05 eV wide. Within that stretch it comes nearest at 2.20 eV, where ε is −2.8 + 21i at 31° from a and 3.4 + 21i along b."]}, "run_times": {"this_property": ["r²SCAN single point with independent-particle optics (10 atoms, 300 k-points, 150-point k-mesh for the optics, 171 bands, k·p interpolation between the k-points): 47 s on 16 vCPUs (AMD EPYC)."]}}